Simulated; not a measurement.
{"material": "ZrSSe on Mo₀.₂₅W₀.₇₅Se₂", "family": "stacked monolayers of transition-metal dichalcogenides", "design": {"first": "Mo0.25W0.75Se2", "second": "ZrSSe"}, "what": "The band offsets of one monolayer on another. The barrier for an electron is the second sheet's conduction edge less the first's, and for a hole the first's valence edge less the second's. Where a sheet's two faces are of different elements, the one named last faces the other sheet. A polar sheet's free structure may be given either way up. No sheet's stability was tested. Structures are Cartesian, in Å.", "method": "Each free sheet is relaxed in r²SCAN+rVV10 within its structure type, after a rough relaxation in PBEsol. Its band edges against the vacuum are HSE06's, with r²SCAN's shift by spin–orbit coupling. A slightly strained common cell, relaxed in r²SCAN+rVV10, adds the dipole that joining makes. It stands for a twisted or incommensurate stack, on which the spacing and binding depend. The sheets' mixing of states and screening of each other are left out, as are excitons, and an alloy is one ordered cell. All is in VASP, without spin polarisation.", "check_against_measurements": {"summary": "Five measured barriers for electrons, all between dichalcogenides of Mo, W or Pt, were missed by 0.07 eV on average, and the difference between two that share a sheet by 0.13 eV, against 0.29 for predicting no change. Three are differences of excitons' energies that neglect their binding, so are probably too small (Baranowski 2017, Catanzaro 2023, Zhao 2024), one is converted from a valence offset (Li 2021, with Goryca 2019's gaps), and the only one from tunnelling spectra was missed by 0.26 eV (Zhang 2025). No polar sheet, no sheet of Zr, Hf or Pd, and no gap or binding energy was checked.", "properties": {"barrier for electrons": {"bar": "missed, with only five measured junctions and four independent changes, where it asks for six of each (their error in a change was 0.13 eV, against 0.29 for predicting none)", "least_change_taken_as_resolved": "0.3 eV"}}, "failed": {"barrier for holes": "an error in a change of 1.12 eV, against a bar of 0.35 and 1.07 for predicting no change, mostly through three doubtful measurements among nine"}}, "first": {"name": "Mo0.25W0.75Se2", "formula": "MoW3Se8", "structure_type": "trigonal prisms, with the metals ordered in a 2×2 cell", "edges_against_the_facing_vacuum_eV": {"r2SCAN": {"valence": -5.37, "conduction": -3.743}, "HSE06": {"valence": -5.562, "conduction": -3.591}, "HSE06_with_spin_orbit_shift": {"valence": -5.36, "conduction": -3.618}}, "edges_in_this_cell's_zone": ["K", "K"], "gap_eV": 1.741, "least_direct_gap_eV": 1.741, "vacuum_rise_from_far_to_facing_side_eV": -0.0, "before_relaxing": {"symbols": ["Se", "Mo", "Se", "Se", "W", "Se", "Se", "W", "Se", "Se", "W", "Se"], "cell": [[6.7072, 0.0, 0.0], [-3.3536, 5.808606, 0.0], [0.0, 0.0, 17.349461]], "positions": [[-0.0, 1.936202, 7.0], [0.0, 0.0, 8.674731], [-0.0, 1.936202, 10.349461], [-1.6768, 4.840505, 7.0], [-1.6768, 2.904303, 8.674731], [-1.6768, 4.840505, 10.349461], [3.3536, 1.936202, 7.0], [3.3536, 0.0, 8.674731], [3.3536, 1.936202, 10.349461], [1.6768, 4.840505, 7.0], [1.6768, 2.904303, 8.674731], [1.6768, 4.840505, 10.349461]]}, "relaxed": {"symbols": ["Se", "Mo", "Se", "Se", "W", "Se", "Se", "W", "Se", "Se", "W", "Se"], "cell": [[6.612208, 0.0, 0.0], [-3.306104, 5.72634, 0.0], [0.0, 0.0, 17.330514]], "positions": [[-0.0, 1.909514, 7.0], [-0.0, 0.0, 8.665257], [-0.0, 1.909514, 10.330514], [-1.652416, 4.771583, 7.0], [-1.647469, 2.866394, 8.665257], [-1.652416, 4.771583, 10.330514], [3.306104, 1.90878, 7.003111], [-0.0, 5.719893, 8.665257], [3.306104, 1.90878, 10.327403], [1.652416, 4.771583, 7.0], [1.647469, 2.866394, 8.665257], [1.652416, 4.771583, 10.330514]]}}, "second": {"name": "ZrSSe", "formula": "ZrSeS", "structure_type": "octahedra, like CdI₂", "edges_against_the_facing_vacuum_eV": {"r2SCAN": {"valence": -6.253, "conduction": -5.174}, "HSE06": {"valence": -6.505, "conduction": -5.016}, "HSE06_with_spin_orbit_shift": {"valence": -6.389, "conduction": -5.012}}, "edges_in_this_cell's_zone": ["Γ", "M"], "gap_eV": 1.376, "least_direct_gap_eV": 1.981, "vacuum_rise_from_far_to_facing_side_eV": 0.084, "before_relaxing": {"symbols": ["S", "Zr", "Se"], "cell": [[3.6751, 0.0, 0.0], [-1.83755, 3.18273, 0.0], [0.0, 0.0, 17.151943]], "positions": [[-0.0, 2.12182, 7.0], [0.0, 0.0, 8.450097], [1.83755, 1.06091, 10.151943]]}, "relaxed": {"symbols": ["S", "Zr", "Se"], "cell": [[3.73564, 0.0, 0.0], [-1.86782, 3.235159, 0.0], [0.0, 0.0, 17.006284]], "positions": [[-0.0, 2.156773, 7.0], [-0.0, 0.0, 8.38677], [1.86782, 1.078386, 10.006284]]}}, "alignment": "type II, with electrons in ZrSSe and holes in Mo₀.₂₅W₀.₇₅Se₂, 0.45 eV apart", "barriers_from_first_into_second_eV": {"electron": -1.291, "hole": 0.927}, "stack": {"principal_strains": [[0.0093, 0.0093], [-0.009, -0.009]], "spacing_A": 3.508, "rigid_binding_meV_per_A2": 15.72, "rise_of_second_sheet_by_the_dipole_eV": 0.103, "before_relaxing": {"symbols": ["Se", "Mo", "Se", "Se", "W", "Se", "Se", "W", "Se", "Se", "W", "Se", "Se", "Mo", "Se", "Se", "W", "Se", "Se", "W", "Se", "Se", "W", "Se", "Se", "Mo", "Se", "Se", "W", "Se", "Se", "W", "Se", "Se", "W", "Se", "Se", "Mo", "Se", "Se", "W", "Se", "Se", "W", "Se", "Se", "W", "Se", "S", "Zr", "Se", "S", "Zr", "Se", "S", "Zr", "Se", "S", "Zr", "Se", "S", "Zr", "Se", "S", "Zr", "Se", "S", "Zr", "Se", "S", "Zr", "Se", "S", "Zr", "Se", "S", "Zr", "Se", "S", "Zr", "Se", "S", "Zr", "Se", "S", "Zr", "Se"], "cell": [[13.347289, 0.0, 0.0], [-6.673645, 11.559091, 0.0], [0.0, 0.0, 23.612798]], "positions": [[-0.0, 1.927256, 7.0], [0.0, 0.0, 8.665257], [-0.0, 1.927256, 10.330514], [-1.667769, 4.815918, 7.0], [-1.662776, 2.893027, 8.665257], [-1.667769, 4.815918, 10.330514], [3.336822, 1.926515, 7.003111], [-0.0, 5.773039, 8.665257], [3.336822, 1.926515, 10.327403], [1.667769, 4.815918, 7.0], [1.662776, 2.893027, 8.665257], [1.667769, 4.815918, 10.330514], [-3.336822, 7.706802, 7.0], [-3.336822, 5.779546, 8.665257], [-3.336822, 7.706802, 10.330514], [-5.004592, 10.595463, 7.0], [-4.999599, 8.672572, 8.665257], [-5.004592, 10.595463, 10.330514], [-0.0, 7.706061, 7.003111], [-3.336823, 11.552584, 8.665257], [-0.0, 7.706061, 10.327403], [-1.669053, 10.595463, 7.0], [-1.674046, 8.672572, 8.665257], [-1.669053, 10.595463, 10.330514], [6.673644, 1.927256, 7.0], [6.673645, 0.0, 8.665257], [6.673644, 1.927256, 10.330514], [5.005875, 4.815918, 7.0], [5.010868, 2.893027, 8.665257], [5.005875, 4.815918, 10.330514], [10.010467, 1.926515, 7.003111], [6.673644, 5.773039, 8.665257], [10.010467, 1.926515, 10.327403], [8.341414, 4.815918, 7.0], [8.336421, 2.893027, 8.665257], [8.341414, 4.815918, 10.330514], [3.336822, 7.706802, 7.0], [3.336822, 5.779546, 8.665257], [3.336822, 7.706802, 10.330514], [1.669053, 10.595463, 7.0], [1.674046, 8.672572, 8.665257], [1.669053, 10.595463, 10.330514], [6.673644, 7.706061, 7.003111], [3.336822, 11.552584, 8.665257], [6.673644, 7.706061, 10.327403], [5.004591, 10.595463, 7.0], [4.999598, 8.672572, 8.665257], [5.004591, 10.595463, 10.330514], [9.550431, 1.355548, 16.612798], [11.090503, 2.837483, 15.226028], [9.037074, 3.430257, 13.606514], [6.983644, 4.02303, 16.612798], [8.523716, 5.504965, 15.226028], [6.470287, 6.097739, 13.606514], [5.95693, 0.466387, 16.612798], [7.497002, 1.948322, 15.226028], [5.443573, 2.541096, 13.606514], [4.416858, 6.690513, 16.612798], [5.95693, 8.172448, 15.226028], [3.903501, 8.765222, 13.606514], [3.390143, 3.133869, 16.612798], [4.930215, 4.615804, 15.226028], [2.876786, 5.208578, 13.606514], [-4.310216, 11.136317, 16.612798], [3.903501, 1.059161, 15.226028], [1.850072, 1.651935, 13.606514], [1.850071, 9.357995, 16.612798], [3.390143, 10.83993, 15.226028], [1.336715, 11.432705, 13.606514], [0.823357, 5.801352, 16.612798], [2.363429, 7.283287, 15.226028], [0.31, 7.876061, 13.606514], [-0.203358, 2.244708, 16.612798], [1.336714, 3.726643, 15.226028], [-0.716714, 4.319418, 13.606514], [5.443572, 10.247156, 16.612798], [0.31, 0.17, 15.226028], [11.60386, 0.762774, 13.606514], [-1.74343, 8.468835, 16.612798], [-0.203357, 9.95077, 15.226028], [-2.256786, 10.543544, 13.606514], [10.577145, 4.912191, 16.612798], [-1.230072, 6.394126, 15.226028], [-3.283501, 6.9869, 13.606514], [8.010359, 7.579674, 16.612798], [-3.796858, 9.061609, 15.226028], [7.497002, 9.654383, 13.606514]]}, "relaxed": {"symbols": ["Se", "Mo", "Se", "Se", "W", "Se", "Se", "W", "Se", "Se", "W", "Se", "Se", "Mo", "Se", "Se", "W", "Se", "Se", "W", "Se", "Se", "W", "Se", "Se", "Mo", "Se", "Se", "W", "Se", "Se", "W", "Se", "Se", "W", "Se", "Se", "Mo", "Se", "Se", "W", "Se", "Se", "W", "Se", "Se", "W", "Se", "S", "Zr", "Se", "S", "Zr", "Se", "S", "Zr", "Se", "S", "Zr", "Se", "S", "Zr", "Se", "S", "Zr", "Se", "S", "Zr", "Se", "S", "Zr", "Se", "S", "Zr", "Se", "S", "Zr", "Se", "S", "Zr", "Se", "S", "Zr", "Se", "S", "Zr", "Se"], "cell": [[13.347289, 0.0, 0.0], [-6.673645, 11.559091, 0.0], [0.0, 0.0, 23.85477]], "positions": [[-0.000195, 1.927571, 7.002943], [-4e-05, 0.000331, 8.659032], [-0.000717, 1.929344, 10.316432], [-1.66799, 4.814971, 7.001366], [-1.662588, 2.893215, 8.658906], [-1.671044, 4.817671, 10.310391], [3.336954, 1.926832, 7.006711], [-0.001304, 5.770021, 8.65465], [3.339832, 1.927046, 10.309961], [1.667374, 4.814771, 7.001768], [1.661755, 2.892585, 8.658678], [1.663413, 4.81417, 10.312428], [-3.337645, 7.70731, 7.00031], [-3.338387, 5.780393, 8.6556], [-3.337288, 7.712458, 10.306206], [-5.004435, 10.595784, 7.001881], [-4.999868, 8.674943, 8.65638], [-5.000411, 10.597492, 10.312489], [0.000101, 7.705464, 7.004018], [-3.335566, 11.55273, 8.65617], [-0.002408, 7.704547, 10.298315], [-1.669267, 10.595811, 7.0], [-1.675353, 8.673859, 8.651984], [-1.66568, 10.59531, 10.304538], [6.674138, 1.928117, 7.001902], [6.675698, 0.000128, 8.654594], [6.676635, 1.927359, 10.313364], [5.006368, 4.815401, 7.002452], [5.013244, 2.893507, 8.658019], [5.00681, 4.814326, 10.316429], [10.010598, 1.926351, 7.007177], [6.67277, 5.772294, 8.658487], [10.009865, 1.925696, 10.311251], [8.340524, 4.815596, 7.002122], [8.336316, 2.894266, 8.658338], [8.339047, 4.817797, 10.314697], [3.337361, 7.706543, 7.001463], [3.336437, 5.777709, 8.657203], [3.334761, 7.70374, 10.311758], [1.67031, 10.595147, 7.000944], [1.675818, 8.671288, 8.653801], [1.671606, 10.59006, 10.30844], [6.673283, 7.705979, 7.006747], [3.338122, 11.5508, 8.657991], [6.673507, 7.707111, 10.310408], [5.00447, 10.595008, 7.002748], [4.998163, 8.67215, 8.658374], [5.003939, 10.592637, 10.315851], [9.550673, 1.357866, 16.85477], [11.091379, 2.8375, 15.450364], [9.037206, 3.428881, 13.815965], [6.983422, 4.023272, 16.854154], [8.521816, 5.504259, 15.45147], [6.4704, 6.096341, 13.814432], [5.955038, 0.466305, 16.854045], [7.49746, 1.94878, 15.451581], [5.440779, 2.542573, 13.81596], [4.416336, 6.691639, 16.853933], [5.956475, 8.172665, 15.45172], [3.905267, 8.768201, 13.81729], [3.391551, 3.133234, 16.854568], [4.930602, 4.616283, 15.450964], [2.879912, 5.210416, 13.817187], [-4.311543, 11.13711, 16.853783], [3.903677, 1.059728, 15.450726], [1.848511, 1.651529, 13.815465], [1.85184, 9.358782, 16.854005], [3.391217, 10.840426, 15.449919], [1.33462, 11.436583, 13.821871], [0.822525, 5.802066, 16.85472], [2.363112, 7.283419, 15.451422], [0.313199, 7.878144, 13.826804], [-0.202661, 2.242758, 16.85427], [1.337221, 3.726483, 15.451813], [-0.712335, 4.317684, 13.818655], [5.443101, 10.249004, 16.854055], [0.30972, 0.169821, 15.44857], [11.603224, 0.763885, 13.813756], [-1.74295, 8.468564, 16.854316], [-0.202692, 9.951317, 15.452401], [-2.260771, 10.542754, 13.824328], [-2.769801, 4.911462, 16.853802], [-1.230539, 6.394315, 15.45147], [-3.283265, 6.981913, 13.823245], [8.009621, 7.580149, 16.853901], [-3.796755, 9.061522, 15.451434], [7.494628, 9.651778, 13.817013]]}}, "run_times": ["r²SCAN+rVV10 relaxation of a free sheet in VASP, on 5×5 k-points (12 atoms): 1,247 s on 16 vCPUs (Intel Xeon).", "r²SCAN and HSE06 bands of a free sheet in VASP, on 6×6 k-points (12 atoms): 261 s on 60 vCPUs (Intel Xeon).", "r²SCAN bands of a free sheet with spin–orbit coupling in VASP, on 6×6 k-points (12 atoms): 199 s on 60 vCPUs (Intel Xeon).", "r²SCAN+rVV10 relaxation of a free sheet in VASP, on 9×9 k-points (3 atoms): 398 s on 16 vCPUs (AMD EPYC).", "r²SCAN and HSE06 bands of a free sheet in VASP, on 12×12 k-points (3 atoms): 125 s on 16 vCPUs (Intel Xeon).", "r²SCAN bands of a free sheet with spin–orbit coupling in VASP, on 24×24 k-points (3 atoms): 272 s on 16 vCPUs (AMD EPYC).", "r²SCAN+rVV10 search for the stack's spacing in VASP, on 2×2 k-points (87 atoms): 2,147 s on 60 vCPUs (AMD EPYC).", "r²SCAN+rVV10 relaxation of the stack in VASP, on 2×2 k-points (87 atoms): 3,088 s on 60 vCPUs (Intel Xeon).", "r²SCAN+rVV10 energy and dipole of the stack in VASP, on 2×2 k-points (87 atoms): 1,496 s on 60 vCPUs (AMD EPYC).", "r²SCAN+rVV10 energy and dipole of the stack's lower sheet in VASP, on 2×2 k-points (48 atoms): 935 s on 60 vCPUs (Intel Xeon).", "r²SCAN+rVV10 energy and dipole of the stack's upper sheet in VASP, on 2×2 k-points (39 atoms): 477 s on 60 vCPUs (AMD EPYC)."]}